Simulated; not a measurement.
{"formula": "Y6Ge3S14", "space_group": "P3", "property": "band gap", "method": {"name": "HSE06, without phonons or spin–orbit coupling, but for the values that name the coupling", "program": "dft", "known_error": "In our tests on 150 semiconductors to which it gave 1 to 4 eV, HSE06 missed the measured gap by 0.3 eV on average, and was up to about 1 eV too narrow in ionic ones."}, "notes": ["HSE06's band edges were sought on its k-mesh, at points where the ground state's bands lie at or near their edges, and where its own levels pointed to a narrower gap. So a place that symmetry doesn't fix is usually taken from those bands, and is only rough.", "Coordinates of k are in the reciprocal axes of the conventional cell."], "values": {"band_gap_eV": 1.99, "gap_type": "indirect", "valence_top_at": "M", "conduction_bottom_at": "near k = (0.03, −0.02, 0.36)", "least_direct_gap_eV": 2.11, "least_direct_gap_at": "near k = (0.33, 0.33, 0.49)", "band_gap_with_spin_orbit_eV": 1.98}, "structure": {"cell": {"a": 9.822, "c": 5.906}, "sites": [["Y", "3d", 0.0256, 0.4714, 0], ["Y", "3d", 0.3034, 0.193, 0.5149], ["Ge", "1a", 0, 0, 0.0908], ["Ge", "1b", "1/3", "2/3", 0.5789], ["Ge", "1c", "2/3", "1/3", 0.2234], ["S", "1a", 0, 0, 0.7177], ["S", "1b", "1/3", "2/3", 0.2072], ["S", "3d", 0.0896, 0.2351, 0.2494], ["S", "3d", 0.1889, 0.7569, 0.7404], ["S", "3d", 0.4047, 0.2293, 0.9513], ["S", "3d", 0.515, 0.0786, 0.4466]], "relaxed_in": "r²SCAN", "starting_structure": "a calculated one from the Alexandria database"}, "ground_state": {"method": "r²SCAN", "program": "dft", "energy_above_hull_meV_per_atom": 27, "band_gap_eV": 1.51, "magnetic_order": "none"}, "notes_on_the_results": {"notes": ["The gap with spin–orbit coupling is HSE06's, less the 0.01 eV that the coupling takes from the gap in r²SCAN on this structure."]}, "run_times": {"this_property": ["HSE06 single point with band energies (23 atoms, 24 k-points, bands at 3 k-points): 67 s on 16 vCPUs (AMD EPYC).", "r²SCAN+SOC single point with band energies (23 atoms, 24 k-points, with a search for the band edges over many further k-points): 83 s on 16 vCPUs (AMD EPYC).", "Together these used 40 vCPU-minutes.", "Of these, the runs added for a study of the band edges with spin–orbit coupling (methods run: r²SCAN+SOC) used 22 vCPU-minutes.", "A calculation may also rest on runs that weren't added for it."]}}